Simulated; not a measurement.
{"formula": "LaRhAsN", "space_group": "P4/nmm", "property": "optical response and colour of a metal", "method": {"name": "r²SCAN", "program": "dft", "known_error": "In our tests on 21 metals, its reflectance near 633 nm missed the measured one by 4 percentage points in the median, but by 19 to 28 in copper, TiN and AuAl₂, and in an earlier test by 38 in VN."}, "notes": ["The spectrum is that of independent particles, without local fields or spin–orbit coupling. The free electrons' damping isn't calculated, but taken as 0.1 eV. The transitions between bands are smeared by 0.1 eV, and their lifetimes, which would smooth peaks and dips, are left out.", "A reflectance is a flat surface's at normal incidence, and the colour is that of its mirror reflection in daylight. They and ε are means over polarisations. The film is free-standing and has that mean ε, and the sunlight is AM1.5G. The sphere is far smaller than the wavelength, and a value for a range is a mean over photon energy. The dip is the lowest clear local minimum from 390 to 750 nm, and its place is only rough.", "These are the figures of the magnetic order that is given, and can change much with that order. The plasma energy and colour can be far off if the moments are false. r²SCAN misplaces the f levels of La, so the transitions from or to them are unreliable.", "The lowest plasmon is taken as the first energy at which ε₁ rises through zero with an ε₂ under 2, or under 5 if that zero is sharp. The strongest peak of energy loss can lie far higher. Over 8 eV ε₁ often grazes zero, so the plasmon can be many eV wide, and another zero could have counted. Its energy hasn't been tested against measurement."], "caution": "The crystal's structure or ground state is in some doubt; see the notes after the results.", "values": {"unscreened_plasma_energy_of_free_electrons_eV": 2.23, "least_unscreened_plasma_energy_over_polarisations_eV": 1.92, "polarisation_of_plasmon_and_onset": "along c", "lowest_plasmon_eV": 15.23, "interband_onset_eV": null, "reflectance_percent": {"450 nm": 35, "550 nm": 33, "633 nm": 31, "650 nm": 32}, "permittivity_at_633_nm": {"ε1": 6.9, "ε2": 7.2}, "dip_in_reflectance": {"wavelength_nm": 600, "reflectance_percent": 30}, "interband_ε2": {"0.5 eV": 15, "0.75 eV": 13, "1 eV": 14, "1.25 eV": 10, "1.5 eV": 9.2, "2 eV": 6.8, "3 eV": 11, "5 eV": 7.9}, "colour_CIELAB": {"L*": 64, "a*": -2, "b*": -4, "C*": 4}, "sunlight_absorbed_by_an_opaque_piece_percent": 63, "daylight_through_a_10_nm_film_percent": 46, "width_of_hyperbolic_range_eV": 0.0, "absorption_of_a_small_sphere_in_water_um2_per_um3": {"400 to 700 nm": 10, "700 to 1350 nm": 7.2}, "mean_interband_ε2_from_800_to_2500_nm": 12}, "structure": {"origin_choice": 2, "cell": {"a": 3.984, "c": 8.604}, "sites": [["La", "2c", 0.25, 0.25, 0.3441], ["Rh", "2a", 0.75, 0.25, 0], ["As", "2c", 0.25, 0.25, 0.8389], ["N", "2c", 0.25, 0.25, 0.6211]], "relaxed_in": "r²SCAN", "starting_structure": "a calculated one from the Alexandria database"}, "ground_state": {"method": "r²SCAN", "program": "dft", "energy_above_hull_meV_per_atom": 0, "magnetic_order": "ferromagnetic", "kind_of_order_is_decided_in_this_method": false}, "notes_on_the_results": {"notes": ["The free electrons' plasma energy is 2.23 eV (1.9 across c and 2.7 along c). The plasmon is given for light polarised along c, where the crystal conducts best. That polarisation's ε₁ first rises through zero at 0.95 eV, but with an ε₂ of 11 that is too damped to count as a plasmon. The lowest zero that is sharp, or has little loss, is the plasmon at 15.23 eV.", "Up to 8 eV, the mean ε₂ of the transitions between bands has a local peak of 12 at 3.2 eV. For light polarised along c, the ε₂ of the transitions between bands is already over 1 at 0.3 eV, the lowest energy that is looked at, so no onset is given. A clear window, in which it stays under 1 just above the plasmon, is looked for only where the plasmon lies under 5 eV.", "At 633 nm, depending on the polarisation, it reflects 30% across c and 33% along c, a contrast of 2 points by the unrounded values.", "Between 0.5 and 5 eV, a small sphere of it in water absorbs with its most prominent peak at 1.80 eV, where its cross-section for each volume is 10 μm² per μm³ and ε is 4.7 + 9.0i for the polarisation that absorbs most. By 5 eV that cross-section has risen further, to 39. The sphere's plasmon needs ε₁ near −3.5 and a small ε₂.", "From 0.46 eV to 0.95 eV, ε₁ is negative for one polarisation and positive for another, and that is the widest of several such stretches. But to count as hyperbolic it has to be larger in size than ε₂ in both, and no such range is 0.05 eV wide. Within that stretch it comes nearest at 0.62 eV, where ε is 9.4 + 12i across c and −15 + 19i along c.", "The remaining notes are on the crystal's structure and ground state.", "The magnetic order is undecided, since the lowest states are too close to rank with confidence. DFT often gives a metal weak moments that the real one lacks, so this one's may not be real."]}, "run_times": {"this_property": ["r²SCAN single point with independent-particle optics (8 atoms, 648 k-points, 324-point k-mesh for the optics, 125 bands, k·p interpolation between the k-points, spin-polarised): 1.9 min on 4 vCPUs (AMD EPYC)."]}}